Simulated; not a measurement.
{"formula": "Mg4Te3Se", "space_group": "P-4m2", "property": "shifts of the vibrations at Γ with pressure", "method": {"name": "harmonic modes at Γ, from force constants by displacements in r²SCAN+rVV10, in cells with 2% less and more volume, with the shape and atoms relaxed", "program": "The DFT code, with our own scripts for the modes and their slopes", "known_error": "In our tests on 14 insulators without moments, half of 62 measured slopes, all under 10 cm⁻¹ per GPa, were met within 0.4, and nine in ten within 1.1."}, "notes": ["A Grüneisen parameter is −d ln ν/d ln V, and a slope is that times the frequency over the bulk modulus, both at zero pressure and 0 K.", "Under 50 cm⁻¹ neither a Grüneisen parameter nor a slope counts as a value, since a small error in the forces can change them much.", "In our tests, two codes' Grüneisen parameters differed by up to 0.15 for lines above 170 cm⁻¹, and mostly by up to 0.4 for those from 90 to 150, and none under 90 was compared. For a line near 90 cm⁻¹ that pressure softens fast, they were −5.9 and −4.4.", "Polar modes are taken at their transverse frequencies.", "The values leave out spin–orbit coupling.", "The remaining notes are on the crystal's structure and ground state.", "The gap in r²SCAN+rVV10 is typically 20 to 30% too narrow, by our tests.", "With spin–orbit coupling a gap in r²SCAN+rVV10 is usually too narrow, so it needn't be nearer the real one than the gap without."], "values": {"highest_mode_slope_cm-1_per_GPa": 6.9, "highest_mode_gruneisen_parameter": 0.95, "least_gruneisen_parameter_of_modes_from_50_cm-1": -1.1, "modes": [{"frequency_cm-1": 46, "symmetry": "E", "allowed_in": "Raman and infrared", "gruneisen_parameter": null, "slope_cm-1_per_GPa": null, "kinetic_energy_and_motion": "Te 74%, Mg 17%"}, {"frequency_cm-1": 48, "symmetry": "E", "allowed_in": "Raman and infrared", "gruneisen_parameter": null, "slope_cm-1_per_GPa": null, "kinetic_energy_and_motion": "Te 82%, Mg 17%"}, {"frequency_cm-1": 71, "symmetry": "E", "allowed_in": "Raman and infrared", "gruneisen_parameter": -1.1, "slope_cm-1_per_GPa": -1.9, "kinetic_energy_and_motion": "Se 50%, Te 28%, Mg 23%"}, {"frequency_cm-1": 86, "symmetry": "A1", "allowed_in": "Raman", "gruneisen_parameter": 1.1, "slope_cm-1_per_GPa": 2.3, "kinetic_energy_and_motion": "Te 90%"}, {"frequency_cm-1": 96, "symmetry": "B2", "allowed_in": "Raman and infrared", "gruneisen_parameter": 1.1, "slope_cm-1_per_GPa": 2.6, "kinetic_energy_and_motion": "Te 56%, Se 33%"}, {"frequency_cm-1": 134, "symmetry": "B2", "allowed_in": "Raman and infrared", "gruneisen_parameter": 1.1, "slope_cm-1_per_GPa": 3.6, "kinetic_energy_and_motion": "Te 58%, Se 41%"}, {"frequency_cm-1": 236, "symmetry": "E", "allowed_in": "Raman and infrared", "gruneisen_parameter": 1.75, "slope_cm-1_per_GPa": 10.0, "kinetic_energy_and_motion": "Mg 83%, Te 17%; stretches Mg–Te"}, {"frequency_cm-1": 242, "symmetry": "E", "allowed_in": "Raman and infrared", "gruneisen_parameter": 1.59, "slope_cm-1_per_GPa": 9.3, "kinetic_energy_and_motion": "Mg 83%, Te 16%; stretches Mg–Te"}, {"frequency_cm-1": 246, "symmetry": "E", "allowed_in": "Raman and infrared", "gruneisen_parameter": 1.85, "slope_cm-1_per_GPa": 11.1, "kinetic_energy_and_motion": "Mg 82%; stretches Mg–Te"}, {"frequency_cm-1": 248, "symmetry": "B2", "allowed_in": "Raman and infrared", "gruneisen_parameter": 1.44, "slope_cm-1_per_GPa": 8.7, "kinetic_energy_and_motion": "Mg 82%; stretches Mg–Te"}, {"frequency_cm-1": 254, "symmetry": "E", "allowed_in": "Raman and infrared", "gruneisen_parameter": 1.82, "slope_cm-1_per_GPa": 11.2, "kinetic_energy_and_motion": "Mg 77%, Se 19%; stretches Mg–Se"}, {"frequency_cm-1": 287, "symmetry": "A1", "allowed_in": "Raman", "gruneisen_parameter": 0.9, "slope_cm-1_per_GPa": 6.3, "kinetic_energy_and_motion": "Mg 95%"}, {"frequency_cm-1": 298, "symmetry": "A1", "allowed_in": "Raman", "gruneisen_parameter": 1.0, "slope_cm-1_per_GPa": 7.2, "kinetic_energy_and_motion": "Mg 94%; stretches Mg–Te"}, {"frequency_cm-1": 299, "symmetry": "B2", "allowed_in": "Raman and infrared", "gruneisen_parameter": 0.95, "slope_cm-1_per_GPa": 6.9, "kinetic_energy_and_motion": "Mg 89%; stretches Mg–Te"}], "bulk_modulus_GPa": 41, "percent_change_of_axes_for_1_percent_of_volume": {"a": 0.31, "c": 0.38}}, "structure": {"cell": {"a": 4.476, "c": 12.533}, "sites": [["Mg", "2g", 0, 0.5, 0.1314], ["Mg", "2g", 0, 0.5, 0.6074], ["Te", "1a", 0, 0, 0], ["Te", "2f", 0.5, 0.5, 0.2623], ["Se", "1d", 0, 0, 0.5]], "relaxed_in": "r²SCAN+rVV10", "starting_structure": "a calculated one from the Materials Project"}, "ground_state": {"method": "r²SCAN+rVV10", "program": "dft", "energy_above_hull_meV_per_atom": 19, "magnetic_order": "none"}, "notes_on_the_results": {"notes": ["A separate calculation of its harmonic spectrum, by frozen waves, found no imaginary mode at its own wavevectors."]}, "run_times": {"this_property": ["r²SCAN+rVV10 relaxation in a fixed cell, 7 runs (8 atoms, 144 k-points): from 7 s to 14 s (both of those: 1 step) on 16 vCPUs (AMD EPYC), summing to 76 s.", "r²SCAN+rVV10 finite-difference Γ-point phonons with their ground state, 3 runs (8 atoms, 72 k-points): 31 to 41 s each on 16 vCPUs (AMD EPYC), summing to 1.9 min.", "Together these used 50 vCPU-minutes."]}}